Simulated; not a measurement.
{"formula": "La4O4Te3", "space_group": "Amm2", "property": "band gap", "method": {"name": "HSE06, without phonons or spin–orbit coupling, but for the values that name the coupling", "program": "dft", "known_error": "In our tests on 150 semiconductors to which it gave 1 to 4 eV, HSE06 missed the measured gap by 0.3 eV on average, and was up to about 1 eV too narrow in ionic ones."}, "notes": ["HSE06's band edges were sought on its k-mesh, at points where the ground state's bands lie at or near their edges, and where its own levels pointed to a narrower gap. So a place that symmetry doesn't fix is usually taken from those bands, and is only rough.", "The change that spin–orbit coupling makes to the gap is from HSE06 made self-consistent with it.", "Coordinates of k are in the reciprocal axes of the conventional cell."], "structure": {"cell": {"a": 8.969, "b": 4.198, "c": 13.745}, "sites": [["La", "2a", 0, 0, 0], ["La", "2b", 0.5, 0, 0.0188], ["La", "4c", 0.2382, 0, 0.6682], ["O", "2a", 0, 0, 0.5766], ["O", "2b", 0.5, 0, 0.607], ["O", "4c", 0.2442, 0, 0.083], ["Te", "2a", 0, 0, 0.2975], ["Te", "4c", 0.3407, 0, 0.3543]], "relaxed_in": "r²SCAN", "starting_structure": "a calculated one from the Alexandria database"}, "values": {"band_gap_eV": 1.47, "gap_type": "indirect", "valence_top_at": "near k = (0.5, 0.4, 1)", "conduction_bottom_at": "zone-boundary point k = (0.5, 0, 0)", "least_direct_gap_eV": 1.54, "least_direct_gap_at": "zone-boundary point k = (0.5, 0, 0)", "band_gap_with_spin_orbit_eV": 1.47, "gap_type_with_spin_orbit": "indirect, but nearly direct", "least_direct_gap_with_spin_orbit_eV": 1.5}, "ground_state": {"method": "r²SCAN", "program": "dft", "energy_above_hull_meV_per_atom": 53, "band_gap_eV": 1.21, "band_gap_with_spin_orbit_eV": 1.22, "magnetic_order": "none"}, "run_times": {"this_property": ["HSE06 single point with band energies, 2 runs (11 atoms): 15 s (20 k-points, bands at 2 k-points) and 47 s (81 k-points, bands at 8 k-points) on 16 vCPUs (AMD EPYC).", "HSE06+SOC single point with band energies (11 atoms, 20 k-points, bands at 2 k-points): 2.7 min on 16 vCPUs (AMD EPYC).", "Together these used 59 vCPU-minutes."]}}